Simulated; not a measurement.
{"formula": "Li3BS3", "space_group": "Pnma", "property": "phonon spectrum", "method": {"name": "harmonic phonons by finite displacements in r²SCAN", "program": "Our DFT code for the forces and phonopy 4.13 for the interpolation, with our own scripts for the force constants and sums", "known_error": "In our tests of r²SCAN on insulators without moments, the highest optical frequency at Γ, without any longitudinal shift, was typically 1.3% from the measured one (91 crystals) and the entropy at 298 K 1.2% (62), with nine in ten within about 6 and 4%, but one soft polar mode was 30% too low."}, "notes": ["The force constants are from frozen waves at 8 distinct wavevectors, on a superlattice that is at least 12 Å across.", "The LO–TO splitting is from Born charges and ε∞ found by perturbation theory in our DFT code with r²SCAN.", "The optical frequencies at Γ are without the shift of the longitudinal modes.", "The sums over the modes are given whether or not the crystal survives to each temperature, and leave out anharmonicity and thermal expansion.", "An instability between the calculated wavevectors could be missed, as could a weak one to a uniform strain.", "The Debye temperature is that of a Debye spectrum with the same mean frequency, and can lie far from the usual one, which rests on the sound waves.", "The dispersion's lines are in the reciprocal axes of the conventional cell, and run from Γ up to the wave that doubles the primitive cell. A point with * is interpolated, which is least sure for the lowest branches, and can make a real mode imaginary. At ζ = 0 the longitudinal modes have their shift for that direction.", "Wavevectors q are in the reciprocal axes of the conventional cell.", "The remaining notes are on the crystal's structure and ground state.", "The gap in r²SCAN is typically 20 to 30% too narrow, by our tests."], "caution": "The crystal's structure or ground state is in some doubt; see the notes after the results.", "structure": {"cell": {"a": 8.117, "b": 10.099, "c": 6.164}, "sites": [["Li", "4c", 0.0045, 0.25, 0.0479], ["Li", "8d", 0.17, 0.5095, 0.6039], ["B", "4c", 0.3809, 0.25, 0.8824], ["S", "4c", 0.2976, 0.25, 0.1584], ["S", "8d", 0.078, 0.5939, 0.2417]], "relaxed_in": "r²SCAN", "starting_structure": "a measured one from the Crystallography Open Database"}, "values": {"has_imaginary_modes": false, "highest_frequency_cm-1": 865, "optical_frequencies_at_gamma_cm-1": [55, 70, 74, 76, 80, 86, 90, 91, 104, 118, 125, 129, 133, 134, 145, 154, 158, 167, 167, 170, 176, 213, 217, 218, 222, 231, 234, 248, 253, 263, 266, 268, 272, 277, 278, 278, 278, 285, 292, 293, 304, 310, 315, 316, 321, 323, 328, 329, 331, 338, 341, 344, 347, 348, 348, 348, 349, 360, 362, 368, 369, 378, 382, 411, 413, 446, 446, 449, 451, 476, 478, 480, 483, 806, 819, 822, 822, 830, 831, 854, 860], "highest_longitudinal_frequency_at_gamma_cm-1": 864, "frequencies_at_zone_boundary_cm-1": {"q = (0, 1/2, 0)": [35, 35, 49, 49, 69, 69, 81, 81, 91, 91, 95, 95, 118, 118, 118, 118, 142, 142, 162, 162, 165, 165, 169, 169, 218, 218, 220, 220, 244, 244, 246, 246, 264, 264, 266, 266, 278, 278, 281, 281, 287, 287, 298, 298, 316, 316, 324, 324, 325, 325, 328, 328, 339, 339, 340, 340, 348, 348, 350, 350, 361, 361, 368, 368, 407, 407, 423, 423, 448, 448, 449, 449, 479, 479, 480, 480, 814, 814, 829, 829, 834, 834, 865, 865], "q = (1/2, 0, 0)": [46, 46, 50, 50, 84, 84, 90, 90, 98, 98, 105, 105, 133, 133, 134, 134, 137, 137, 140, 140, 152, 152, 159, 159, 214, 214, 219, 219, 234, 234, 254, 254, 261, 261, 274, 274, 275, 275, 282, 282, 284, 284, 300, 300, 309, 309, 329, 329, 332, 332, 336, 336, 337, 337, 345, 345, 349, 349, 355, 355, 365, 365, 374, 374, 386, 386, 415, 415, 446, 446, 448, 448, 479, 479, 487, 487, 813, 813, 819, 819, 843, 843, 846, 846], "q = (1/2, 1/2, 0)": [64, 64, 64, 64, 74, 74, 74, 74, 111, 111, 111, 111, 127, 127, 127, 127, 141, 141, 141, 141, 152, 152, 152, 152, 217, 217, 217, 217, 244, 244, 244, 244, 267, 267, 267, 267, 279, 279, 279, 279, 289, 289, 289, 289, 322, 322, 322, 322, 335, 335, 335, 335, 338, 338, 338, 338, 348, 348, 348, 348, 366, 366, 366, 366, 408, 408, 408, 408, 447, 447, 447, 447, 483, 483, 483, 483, 824, 824, 824, 824, 841, 841, 841, 841], "q = (0, 0, 1/2)": [65, 65, 67, 67, 75, 75, 88, 88, 94, 94, 102, 102, 106, 106, 111, 111, 130, 130, 160, 160, 171, 171, 178, 178, 229, 229, 241, 241, 246, 246, 247, 247, 253, 253, 255, 255, 262, 262, 268, 268, 279, 279, 300, 300, 309, 309, 330, 330, 336, 336, 336, 336, 338, 338, 346, 346, 349, 349, 358, 358, 365, 365, 375, 375, 388, 388, 402, 402, 446, 446, 449, 449, 478, 478, 483, 483, 821, 821, 837, 837, 848, 848, 859, 859], "q = (0, 1/2, 1/2)": [73, 73, 73, 73, 83, 83, 88, 88, 95, 95, 99, 99, 102, 102, 110, 110, 124, 124, 163, 163, 169, 169, 177, 177, 235, 235, 240, 240, 242, 242, 250, 250, 251, 251, 252, 252, 260, 260, 266, 266, 285, 285, 293, 293, 316, 316, 330, 330, 332, 332, 337, 337, 340, 340, 346, 346, 350, 350, 350, 350, 367, 367, 373, 373, 398, 398, 402, 402, 446, 446, 449, 449, 478, 478, 482, 482, 822, 822, 840, 840, 840, 840, 860, 860], "q = (1/2, 0, 1/2)": [74, 74, 80, 80, 81, 81, 84, 84, 84, 84, 110, 110, 119, 119, 132, 132, 140, 140, 146, 146, 153, 153, 163, 163, 229, 229, 243, 243, 245, 245, 252, 252, 253, 253, 258, 258, 259, 259, 262, 262, 283, 283, 292, 292, 318, 318, 325, 325, 337, 337, 340, 340, 341, 341, 347, 347, 352, 352, 355, 355, 361, 361, 375, 375, 391, 391, 398, 398, 446, 446, 448, 448, 480, 480, 481, 481, 829, 829, 838, 838, 839, 839, 852, 852], "q = (1/2, 1/2, 1/2)": [74, 74, 74, 74, 89, 89, 89, 89, 103, 103, 103, 103, 119, 119, 119, 119, 143, 143, 143, 143, 160, 160, 160, 160, 236, 236, 236, 236, 245, 245, 245, 245, 256, 256, 256, 256, 262, 262, 262, 262, 287, 287, 287, 287, 325, 325, 325, 325, 335, 335, 335, 335, 344, 344, 344, 344, 353, 353, 353, 353, 368, 368, 368, 368, 398, 398, 398, 398, 447, 447, 447, 447, 480, 480, 480, 480, 831, 831, 831, 831, 846, 846, 846, 846]}, "dispersion_cm-1": {"(ζ, 0, 0)": {"ζ = 0": [0, 0, 0, 55, 72, 74, 76, 80, 86, 90, 91, 104, 118, 125, 129, 133, 133, 145, 154, 158, 167, 167, 170, 176, 213, 217, 218, 222, 231, 234, 248, 253, 263, 266, 268, 272, 277, 278, 278, 278, 285, 292, 296, 304, 310, 315, 316, 321, 328, 329, 331, 338, 341, 344, 346, 347, 348, 348, 349, 360, 362, 368, 369, 378, 382, 395, 413, 420, 446, 446, 450, 451, 476, 478, 480, 494, 806, 819, 822, 822, 830, 831, 860, 860], "ζ = 1/4*": [23, 27, 53, 65, 66, 66, 86, 89, 91, 92, 94, 114, 119, 128, 130, 133, 135, 137, 150, 152, 157, 159, 164, 171, 213, 216, 218, 221, 231, 234, 250, 256, 262, 266, 267, 274, 276, 277, 278, 279, 284, 292, 295, 303, 309, 311, 322, 327, 330, 331, 332, 338, 340, 342, 343, 347, 348, 350, 351, 360, 362, 367, 369, 380, 380, 392, 414, 418, 446, 446, 448, 450, 478, 479, 482, 492, 808, 819, 819, 821, 834, 836, 854, 856], "ζ = 1/2": [46, 46, 50, 50, 84, 84, 90, 90, 98, 98, 105, 105, 133, 133, 134, 134, 137, 137, 140, 140, 152, 152, 159, 159, 214, 214, 219, 219, 234, 234, 254, 254, 261, 261, 274, 274, 275, 275, 282, 282, 284, 284, 300, 300, 309, 309, 329, 329, 332, 332, 336, 336, 337, 337, 345, 345, 349, 349, 355, 355, 365, 365, 374, 374, 386, 386, 415, 415, 446, 446, 448, 448, 479, 479, 487, 487, 813, 813, 819, 819, 843, 843, 846, 846]}, "(0, ζ, 0)": {"ζ = 0": [0, 0, 0, 55, 70, 74, 76, 80, 86, 90, 91, 104, 118, 125, 129, 133, 133, 145, 154, 158, 167, 167, 170, 176, 213, 217, 218, 222, 234, 245, 248, 253, 263, 266, 268, 272, 277, 278, 278, 278, 285, 292, 293, 305, 310, 315, 316, 321, 323, 328, 329, 331, 338, 341, 344, 347, 348, 348, 348, 349, 360, 368, 369, 378, 382, 411, 413, 437, 446, 446, 449, 451, 476, 478, 480, 483, 806, 819, 822, 830, 831, 854, 860, 864], "ζ = 1/4*": [18, 26, 45, 50, 70, 70, 76, 77, 83, 87, 102, 104, 115, 119, 123, 129, 137, 144, 157, 161, 165, 166, 170, 175, 215, 218, 218, 222, 236, 246, 247, 255, 256, 265, 267, 273, 276, 279, 279, 281, 283, 290, 295, 301, 315, 316, 317, 322, 325, 327, 329, 330, 339, 340, 342, 343, 348, 349, 349, 350, 360, 367, 368, 369, 395, 412, 415, 432, 447, 448, 449, 450, 478, 478, 479, 482, 809, 818, 825, 829, 830, 846, 863, 865], "ζ = 1/2": [35, 35, 49, 49, 69, 69, 81, 81, 91, 91, 95, 95, 118, 118, 118, 118, 142, 142, 162, 162, 165, 165, 169, 169, 218, 218, 220, 220, 244, 244, 246, 246, 264, 264, 266, 266, 278, 278, 281, 281, 287, 287, 298, 298, 316, 316, 324, 324, 325, 325, 328, 328, 339, 339, 340, 340, 348, 348, 350, 350, 361, 361, 368, 368, 407, 407, 423, 423, 448, 448, 449, 449, 479, 479, 480, 480, 814, 814, 829, 829, 834, 834, 865, 865]}, "(0, 0, ζ)": {"ζ = 0": [0, 0, 0, 55, 70, 74, 76, 80, 86, 90, 91, 104, 118, 125, 129, 133, 133, 145, 156, 158, 167, 167, 170, 176, 217, 218, 222, 229, 231, 234, 248, 253, 263, 266, 270, 272, 277, 278, 278, 278, 285, 292, 293, 304, 310, 315, 316, 321, 323, 329, 329, 331, 338, 341, 347, 348, 348, 348, 349, 360, 362, 368, 369, 378, 382, 406, 411, 413, 446, 446, 449, 451, 476, 480, 480, 483, 806, 822, 822, 830, 831, 854, 860, 860], "ζ = 1/4*": [36, 39, 63, 64, 68, 77, 79, 82, 82, 93, 100, 101, 112, 115, 122, 124, 130, 136, 157, 162, 169, 170, 172, 179, 222, 223, 229, 235, 236, 240, 250, 250, 256, 261, 261, 264, 268, 273, 274, 276, 283, 287, 288, 305, 309, 314, 326, 327, 327, 331, 334, 334, 341, 342, 345, 347, 348, 351, 353, 358, 361, 364, 371, 380, 388, 397, 404, 409, 445, 448, 449, 450, 477, 481, 481, 482, 811, 827, 828, 833, 836, 856, 857, 860], "ζ = 1/2": [65, 65, 67, 67, 75, 75, 88, 88, 94, 94, 102, 102, 106, 106, 111, 111, 130, 130, 160, 160, 171, 171, 178, 178, 229, 229, 241, 241, 246, 246, 247, 247, 253, 253, 255, 255, 262, 262, 268, 268, 279, 279, 300, 300, 309, 309, 330, 330, 336, 336, 336, 336, 338, 338, 346, 346, 349, 349, 358, 358, 365, 365, 375, 375, 388, 388, 402, 402, 446, 446, 449, 449, 478, 478, 483, 483, 821, 821, 837, 837, 848, 848, 859, 859]}}, "density_of_states": {"bin_width_cm-1": 50, "percent_of_modes": [1, 11, 10, 6, 9, 15, 17, 9, 7, 5, 0, 0, 0, 0, 0, 0, 8, 2]}, "mean_frequency_cm-1": 318, "mean_frequency_by_element_cm-1": {"Li": 300, "B": 627, "S": 233}, "debye_temperature_of_the_mean_frequency_K": 610, "widest_gap_cm-1": 312, "branch_groups": [{"branches": 24, "range_cm-1": [0, 180], "kinetic_energy_percent": {"S": 80, "Li": 15}}, {"branches": 44, "range_cm-1": [213, 437], "kinetic_energy_percent": {"Li": 72, "S": 26}}, {"branches": 4, "range_cm-1": [445, 451], "kinetic_energy_percent": {"S": 88, "Li": 10}}, {"branches": 4, "range_cm-1": [476, 494], "kinetic_energy_percent": {"B": 77, "S": 16}}, {"branches": 8, "range_cm-1": [806, 865], "kinetic_energy_percent": {"B": 84, "S": 15}}], "zero_point_energy_meV_per_atom": 59.2, "vibrational_free_energy_meV_per_atom": {"50 K": 59, "100 K": 57, "200 K": 46, "298 K": 27, "600 K": -70, "1000 K": -254}, "vibrational_entropy_J_per_K_mol_atoms": {"50 K": 1.8, "100 K": 6.0, "200 K": 15.0, "298 K": 22.4, "600 K": 37.8, "1000 K": 50.0}, "isochoric_heat_capacity_J_per_K_mol_atoms": {"50 K": 3.6, "100 K": 9.1, "200 K": 16.7, "298 K": 20.1, "600 K": 23.4, "1000 K": 24.4}, "isochoric_specific_heat_at_298_K_J_per_g_K": 1.1, "mean_on_site_force_constant_N_per_m": {"Li": 40, "B": 293, "S": 156}, "rms_displacement_along_one_axis_at_298_K_Å": {"Li": 0.163, "B": 0.118, "S": 0.13}, "rms_displacement_along_one_axis_at_0_K_Å": {"Li": 0.098, "B": 0.064, "S": 0.06}, "rms_displacement_by_axis_at_298_K_Å": {"Li": {"a": 0.155, "b": 0.168, "c": 0.167}, "B": {"a": 0.119, "b": 0.117, "c": 0.118}, "S": {"a": 0.14, "b": 0.124, "c": 0.126}}}, "ground_state": {"method": "r²SCAN", "program": "our DFT code", "energy_above_hull_meV_per_atom": 0, "magnetic_order": "none"}, "notes_on_the_results": {"notes": ["The zone's boundary is listed only where a wave doubles the cell. The softest mode there has 77% of its kinetic energy on S and 17% on Li, and moves the atoms mostly along a.", "The remaining notes are on the crystal's structure and ground state.", "Only estimates put some other structures of this formula higher, so one may still be lower. They rest partly on a stored DFT result in ABINIT's r²SCAN, shifted by a fit to the scale of our DFT code's r²SCAN, and partly on a structure that a learned potential relaxed, and DFT didn't."]}, "run_times": {"this_property": ["Our DFT code, r²SCAN single point, 105 runs: from 9 s (28 atoms, 64 k-points) to 38 s (56 atoms, 32 k-points) on 16 vCPUs (AMD EPYC), summing to 37 min.", "Our DFT code, r²SCAN DFPT permittivity and Born charges with their ground state (28 atoms, 24 k-points, further k-points of its own for the field's response): 14 s on 16 vCPUs (AMD EPYC).", "phonopy, phonon spectrum and thermal properties from given force constants (28 atoms): 5 s on 4 vCPUs (AMD EPYC).", "phonopy, phonon density of states from given force constants (28 atoms): 2 s on 4 vCPUs (AMD EPYC).", "phonopy, phonon dispersion from given force constants (28 atoms): 2 s on 4 vCPUs (AMD EPYC).", "Together these used 9.8 vCPU-hours."]}}